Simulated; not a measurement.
{"title": "BH₃(g) → BH₂* + H*, at the two atoms of one dimer (bare Ge and bare Si) on Ge(001)-2×1", "sort": "dissociative adsorption", "process": "epitaxy on Ge from the vapour, or its doping, pretreatment or contamination", "equation": "BH₃(g) → BH₂* + H*", "surface": "Ge(001)-2×1: rows of dimers, eight to a cell. It is clean. The site is the two atoms of one dimer (Ge and Si), which are bare. In the equation, * marks a group on the surface.", "molecules": ["borane"], "series": [{"series": "dissociative adsorption, as the site's atoms change (reaction: BH₃(g) → BH₂* + H*; crystal: Ge; face: (001)-2×1; cover of the other sites: none; site: the two atoms of one dimer)", "what_changes": "the site's atoms", "here": "at the two atoms of one dimer (bare Ge and bare Si)"}, {"series": "dissociative adsorption, as the reaction changes (crystal: Ge; face: (001)-2×1; cover of the other sites: none; at the two atoms of one dimer (bare Ge and bare Si))", "what_changes": "the reaction", "here": "BH₃(g) → BH₂* + H*"}], "method": {"slab": "The slab has 7 atomic layers, and was built at the bulk's r²SCAN+rVV10 lattice constants. Its lowest two layers are held, as is the underside's ending of H. The top's reconstruction and cover were chosen, and weren't tested against others. For this record DFT relaxed all but the 64 held atoms of the slab's 144 (Ge₁₁₁SiH₃₂), in a periodic cell of 16.00 by 16.00 Å at 90° (2.56 nm²) that is 25 Å high.", "dft": "Plane-wave PAW DFT in our DFT code, with a cutoff of 510 eV (around which the plane waves fade out), the single k-point (0.25, 0.25), Gaussian smearing of 0.02 eV and a dipole correction. Each gas is one molecule in a box, at the same cutoff. Structures were converged on r²SCAN+rVV10's own forces, to 0.03 eV/Å unless a doubt says otherwise, by our optimiser, in which a learned potential only chooses the next point. Each energy is then a single point with a search for lower electronic states, magnetic ones included. The values in HSE06-D3(BJ), rev-vdW-DF2 and RPBE are such single points on r²SCAN+rVV10's structures, and not those methods' own minima or saddles. RPBE has no dispersion term, so can put a state that dispersion binds, as it does a large adsorbed molecule, far too high.", "search": "Paths were searched with the potential PET-MAD (PET-MAD-S 1.6, learned from r²SCAN without spin), with D3(BJ) added. From 2 choices of reacting atoms it relaxed 203 poses with the bonds half made, tried to climb from 24 of them to saddles, and drove the bonds from 20 other starts, and found 31 paths, repeats included. The choices were of these sorts: BH₂ goes to the Ge atom and H to the Si atom; BH₂ goes to the Si atom and H to the Ge atom. Some of those tries were on this slab with its other bare atoms of group IV capped by H, since the potential can let them catch the fragments. A saddle from there was only a first guess on the bare slab. 3 of the lowest paths were then tried in DFT. The record gives one that runs downhill from the gas if there is one, and otherwise the lowest, preferring those without side reactions. Each saddle has a negative curvature in DFT, and was followed down on both sides. A lower path, or another reaction altogether, may exist. Any barrier between the gas and the path's start wasn't searched for in DFT.", "zero_point_terms": "They are harmonic, from the vibrations of 10 atoms at and around the reacting bonds, with all the others held. Each is for r²SCAN+rVV10's own states, and needn't suit a method whose value is between others.", "warnings": "The optimiser's points go through the program's interface for dynamics, which can warn of a trajectory's energy whenever the search jumps to an unrelated structure. A real change of electronic state at a given structure shows against its single point, and is then listed as a doubt."}, "known_errors": ["This sort of step missed our check against measurements. Against 3 measured activation energies of hydrides' and HCl's sticking on Si(001) and Ge(001), with zero-point terms added and the lowest of our mechanisms for each, r²SCAN+rVV10 was off by 0.33 eV on average (98% of their mean size), and too low in each. On the same structures the error was 0.26 eV (77%) in HSE06-D3(BJ), 0.21 eV (62%) in rev-vdW-DF2, 0.19 eV (57%) in RPBE. An apparent activation energy of sticking is only a rough measure of the saddle's energy from the gas.", "In 94 random steps of this kind, a second search with two to four times the tries found a path more than 0.1 eV lower, or one with no barrier, in 6, where barriers averaged 1.0 eV. Six slower ones hadn't ended, and neither search can find a mechanism that wasn't among its routes.", "On our structures, mostly of non-metals, VASP's single points repeated 133 of r²SCAN+rVV10's barriers to 0.008 eV on average (1% of their mean size), and 159 reaction energies to 0.012 eV (1%). A finer k-mesh moved such values by under 0.01 eV on average (under 1%), and by 0.17 eV at most.", "Energies are electronic ones, extrapolated to no smearing, with no zero-point, thermal or entropy terms and no spin–orbit coupling. They hold for this slab and coverage, and the slab's size wasn't varied for this case."], "doubts": ["Some of these results are doubtful; see the notes after them."], "reacting_bonds": {"site_and_mechanism": "BH₂ goes to the Ge atom and H to the Si atom", "bonds_to_form": ["B145–Ge11", "H146–Si12"], "bonds_to_break": ["B145–H146"]}, "outcome": "One saddle was found on the path.", "values": [{"quantity": "barrier", "definition": "The energy of the saddle less that of the path's start.", "eV": {"r²SCAN+rVV10": 0.12, "HSE06-D3(BJ)": 0.13, "rev-vdW-DF2": 0.14, "RPBE": 0.14}, "agreement": "The slab's 3 methods with dispersion span 0.02 eV, or 17% of r²SCAN+rVV10's value.", "zero_point_term_to_add_eV": {"r²SCAN+rVV10": -0.05}}, {"quantity": "saddle's energy from the gas", "definition": "The energy of the saddle less that of the reactants apart. It's negative where the saddle lies below the gas's level.", "eV": {"r²SCAN+rVV10": -1.68, "HSE06-D3(BJ)": -1.63, "rev-vdW-DF2": -1.35, "RPBE": -1.05}, "agreement": "The slab's 3 methods with dispersion agree on the sign, and span 0.33 eV, or 20% of r²SCAN+rVV10's value. RPBE, without dispersion, has the same sign as r²SCAN+rVV10.", "zero_point_term_to_add_eV": {"r²SCAN+rVV10": 0.05}}, {"quantity": "reverse barrier", "definition": "The energy of the saddle less that of the path's end.", "eV": {"r²SCAN+rVV10": 0.26, "HSE06-D3(BJ)": 0.28, "rev-vdW-DF2": 0.32, "RPBE": 0.25}, "agreement": "The slab's 3 methods with dispersion span 0.06 eV, or 23% of r²SCAN+rVV10's value.", "zero_point_term_to_add_eV": {"r²SCAN+rVV10": -0.02}}, {"quantity": "adsorption energy", "definition": "The energy of the path's start less that of the reactants apart. It's negative where the gas binds. In that state Ge11–B145 formed already, though none of the step's bonds has parted. Only places near the reacting sites were searched.", "eV": {"r²SCAN+rVV10": -1.8, "HSE06-D3(BJ)": -1.76, "rev-vdW-DF2": -1.49, "RPBE": -1.19}, "agreement": "The slab's 3 methods with dispersion agree on the sign, and span 0.31 eV, or 17% of r²SCAN+rVV10's value. RPBE, without dispersion, has the same sign as r²SCAN+rVV10.", "zero_point_term_to_add_eV": {"r²SCAN+rVV10": 0.1}}, {"quantity": "reaction energy", "definition": "The energy of the path's end less that of the reactants apart. It's negative where the step releases energy. The product is the minimum in which this path ends, and may not be the lowest.", "eV": {"r²SCAN+rVV10": -1.94, "HSE06-D3(BJ)": -1.91, "rev-vdW-DF2": -1.67, "RPBE": -1.3}, "agreement": "The slab's 3 methods with dispersion agree on the sign, and span 0.27 eV, or 14% of r²SCAN+rVV10's value. RPBE, without dispersion, has the same sign as r²SCAN+rVV10.", "zero_point_term_to_add_eV": {"r²SCAN+rVV10": 0.07}}], "rate_constants": {"about": "log₁₀ of rates in s⁻¹ over one saddle at one site, by harmonic transition-state theory. Each takes its method's energies, and r²SCAN+rVV10's quantum vibrations of the atoms that the zero-point terms cover, with those under 50 cm⁻¹ raised to that. The spread is that of the methods with dispersion. It isn't the whole error, since tunnelling, other paths, anharmonic motion and the other atoms' entropy are left out. None is given where a barrier is too low for the theory, or from a molecule that the method binds by under 3kT. They haven't been checked against measurements, and aren't rates of growth or etching.", "tables": [{"of": "From the path's start over the saddle. The molecule can desorb instead, so this doesn't rank gases by how readily they react.", "rates": [{"celsius": 300, "log10_per_second": {"r²SCAN+rVV10": null, "HSE06-D3(BJ)": null, "rev-vdW-DF2": 12.2, "RPBE": 12.1}}]}, {"of": "Backwards from the path's end over the saddle.", "rates": [{"celsius": 300, "log10_per_second": {"r²SCAN+rVV10": 10.9, "HSE06-D3(BJ)": 10.7, "rev-vdW-DF2": 10.3, "RPBE": 10.9}, "spread_in_decades": 0.6}, {"celsius": 400, "log10_per_second": {"r²SCAN+rVV10": 11.2, "HSE06-D3(BJ)": 11.1, "rev-vdW-DF2": 10.8, "RPBE": 11.3}, "spread_in_decades": 0.4}, {"celsius": 500, "log10_per_second": {"r²SCAN+rVV10": 11.5, "HSE06-D3(BJ)": 11.4, "rev-vdW-DF2": 11.1, "RPBE": 11.5}, "spread_in_decades": 0.4}]}]}, "states": {"about": "All of these are r²SCAN+rVV10's, unless a key names another method. An atom's number is its place in the cell, and a bonded neighbour is any atom within about 1.3 times the sum of the covalent radii, which at a saddle can be a mere contact. Energies count from the surface before the step, with any arriving gas far away. An imaginary wavenumber is from DFT's curvature along a direction that the optimiser's model gave, so its size is a lower limit. Stiff vibrations are the harmonic ones above 1300 cm⁻¹, of the atoms around the reacting bonds alone. Bader's charges are left out where their basins were doubtful, and on a slab with covalent bonds between like atoms, where their signs can mislead. Löwdin's are on another scale, and are too positive by the electrons that their orbitals miss, as their mean shows. A slab's gap and edges are those of the whole thin slab at its k-points, surface states and underside included, so they aren't the material's own. Those points omit Γ, so they can overstate even the slab's gap, and serve only to compare states. Where a molecule has no bound empty level, its LUMO is a state of its box. The dipole is the whole cell's, and is positive where its positive end is on top.", "in_order": [{"state": "the surface before the step", "is": "a minimum", "bonded_neighbours_Å": {"Ge11": "Si12 2.46, Ge23 2.53, Ge27 2.53", "Si12": "Ge28 2.38, Ge24 2.38, Ge11 2.46"}, "loewdin_charges_e": {"Ge11": -0.12, "Si12": 0.27, "mean of all atoms": 0.03}, "gap_eV": {"r²SCAN+rVV10": 0.7, "HSE06-D3(BJ)": 1.05}, "band_edges_from_the_vacuum_eV": {"r²SCAN+rVV10": {"highest_filled": -5.14, "lowest_empty": -4.44}, "HSE06-D3(BJ)": {"highest_filled": -5.23, "lowest_empty": -4.18}}, "dipole_e_Å": -0.11}, {"state": "the arriving gas", "is": "a molecule of BH₃", "lengths_Å": {"B145–H146": 1.19}, "stiff_vibrations_per_cm": [2560, 2691, 2692], "bonded_neighbours_Å": {"B145": "H147 1.19, H148 1.19, H146 1.19", "H146": "B145 1.19"}, "loewdin_charges_e": {"B145": 0.02, "H146": 0.06, "mean of all atoms": 0.05}, "homo_lumo_gap_eV": {"r²SCAN+rVV10": 6.27, "HSE06-D3(BJ)": 7.17}}, {"state": "the path's start", "is": "a minimum", "energy_eV": -1.8, "lengths_Å": {"B145–Ge11": 2.1, "H146–Si12": 1.62, "B145–H146": 1.4}, "stiff_vibrations_per_cm": [1402, 1686, 2536, 2637], "bonded_neighbours_Å": {"Ge11": "B145 2.10, Ge23 2.45, Ge27 2.45, Si12 2.45", "Si12": "H146 1.62, B145 2.29, Ge28 2.41, Ge24 2.41, Ge11 2.45", "B145": "H148 1.20, H147 1.20, H146 1.40, Ge11 2.10, Si12 2.29", "H146": "B145 1.40, Si12 1.62"}, "loewdin_charges_e": {"Ge11": 0.1, "Si12": 0.33, "B145": -0.44, "H146": 0.09, "mean of all atoms": 0.03}, "gap_eV": {"r²SCAN+rVV10": 0.74, "HSE06-D3(BJ)": 1.1}, "dipole_e_Å": -0.19, "other_bonds_since_the_reactants": "Si12–B145 formed"}, {"state": "the saddle", "is": "a saddle", "energy_eV": -1.68, "lengths_Å": {"B145–Ge11": 2.01, "H146–Si12": 1.52, "B145–H146": 2.0}, "angles_deg": {"H146–B145–Ge11": 105, "B145–H146–Si12": 89}, "imaginary_wavenumber_per_cm": 262, "stiff_vibrations_per_cm": [2043, 2567, 2674], "bonded_neighbours_Å": {"Ge11": "B145 2.01, Ge23 2.45, Ge27 2.45, Si12 2.53", "Si12": "H146 1.52, Ge28 2.41, Ge24 2.41, Ge11 2.53, B145 2.49", "B145": "H148 1.19, H147 1.19, Ge11 2.01, Si12 2.49", "H146": "Si12 1.52"}, "loewdin_charges_e": {"Ge11": 0.14, "Si12": 0.24, "B145": -0.31, "H146": 0.01, "mean of all atoms": 0.03}, "gap_eV": {"r²SCAN+rVV10": 0.75, "HSE06-D3(BJ)": 1.1}, "dipole_e_Å": -0.16}, {"state": "the path's end", "is": "a minimum", "energy_eV": -1.94, "lengths_Å": {"B145–Ge11": 1.99, "H146–Si12": 1.5, "B145–H146": 2.89}, "stiff_vibrations_per_cm": [2102, 2471, 2557], "bonded_neighbours_Å": {"Ge11": "B145 1.99, Ge23 2.43, Ge27 2.43", "Si12": "H146 1.50, B145 2.06, Ge28 2.40, Ge24 2.40", "B145": "H148 1.20, H147 1.20, Ge11 1.99, Si12 2.06", "H146": "Si12 1.50"}, "loewdin_charges_e": {"Ge11": 0.43, "Si12": 0.38, "B145": -0.67, "H146": -0.06, "mean of all atoms": 0.03}, "gap_eV": {"r²SCAN+rVV10": 0.74, "HSE06-D3(BJ)": 1.1}, "dipole_e_Å": -0.25, "other_bonds_since_the_reactants": "Si12–B145 formed, and Ge11–Si12 parted"}]}, "structures": {"about": "Positions in Å of the reacting groups and the atoms that hold them, with the vacuum along +z. The slab is periodic in its plane, so two bonded atoms may be printed a cell apart. The minima and saddles are r²SCAN+rVV10's.", "the path's start": "Ge11 8.72 8.00 15.37; Si12 11.14 8.00 15.01; Ge23 8.12 6.02 14.07; Ge24 11.88 5.88 14.13; Ge27 8.12 9.98 14.07; Ge28 11.87 10.12 14.13; B145 10.03 8.00 17.01; H146 11.37 8.00 16.61; H147 10.02 9.05 17.59; H148 10.02 6.96 17.59", "the saddle": "Ge11 8.74 8.00 15.34; Si12 11.27 8.00 15.16; Ge23 8.12 6.01 14.06; Ge24 11.87 5.91 14.13; Ge27 8.12 9.99 14.06; Ge28 11.87 10.09 14.13; B145 9.70 8.00 17.10; H146 11.64 8.00 16.63; H147 9.87 9.06 17.64; H148 9.87 6.96 17.65", "the path's end": "Ge11 8.66 8.00 15.29; Si12 11.80 8.00 15.44; Ge23 8.04 6.00 14.06; Ge24 11.94 5.99 14.15; Ge27 8.04 10.00 14.06; Ge28 11.94 10.02 14.15; B145 10.13 8.00 16.65; H146 13.00 8.00 16.34; H147 10.15 9.04 17.25; H148 10.16 6.96 17.25"}, "notes_on_the_results": {"doubts": ["By the path's end, Ge11–Si12 parted too. The equation doesn't show that, and the energies include it."]}, "run_times": ["relaxations with the learned potential PET-MAD and D3(BJ) (144 atoms): 72 s on 8 vCPUs (AMD EPYC).", "r²SCAN+rVV10 relaxation in our DFT code, with the learned potential PET-MAD choosing the steps, 5 runs (144 to 148 atoms): 108 to 174 s each on 16 vCPUs (AMD EPYC, Intel Xeon).", "r²SCAN+rVV10 single point in our DFT code, with a search for lower electronic states, 8 runs (144 to 148 atoms): 217 to 765 s each on 16 vCPUs (AMD EPYC, Intel Xeon).", "search for the step's paths with the learned potential PET-MAD and D3(BJ), 2 runs (148 to 162 atoms): 2,449 to 2,524 s each on 16 vCPUs (AMD EPYC).", "r²SCAN+rVV10 relaxation of a molecule in our DFT code, with the learned potential PET-MAD choosing the steps (4 atoms): 18 s on 8 vCPUs (AMD EPYC).", "r²SCAN+rVV10 single point of a molecule in our DFT code, with a search for lower electronic states (4 atoms): 20 s on 8 vCPUs (AMD EPYC).", "r²SCAN+rVV10 search for saddles and their ends in our DFT code, with the learned potential PET-MAD choosing the steps (148 atoms): 1,146 s on 16 vCPUs (AMD EPYC).", "rev-vdW-DF2 single point of a molecule in our DFT code, with a search for lower electronic states (4 atoms): 9 s on 8 vCPUs (AMD EPYC).", "RPBE single point of a molecule in our DFT code, with a search for lower electronic states (4 atoms): 6 s on 8 vCPUs (AMD EPYC).", "HSE06-D3(BJ) single point of a molecule in our DFT code, with a search for lower electronic states (4 atoms): 12 s on 8 vCPUs (AMD EPYC).", "rev-vdW-DF2 single point in our DFT code, with a search for lower electronic states (144 atoms): 225 s on 16 vCPUs (AMD EPYC).", "RPBE single point in our DFT code, with a search for lower electronic states (144 atoms): 155 s on 16 vCPUs (AMD EPYC).", "HSE06-D3(BJ) single point in our DFT code, with a search for lower electronic states (144 atoms): 33 s on one H200.", "rev-vdW-DF2 single points on 3 structures in our DFT code, with a search for lower electronic states (148 atoms): 758 s on 16 vCPUs (Intel Xeon).", "RPBE single points on 3 structures in our DFT code, with a search for lower electronic states (148 atoms): 673 s on 16 vCPUs (AMD EPYC).", "HSE06-D3(BJ) single points on 3 structures in our DFT code, with a search for lower electronic states (148 atoms): 113 s on one H200.", "r²SCAN+rVV10 force constants by finite differences in our DFT code, 4 runs (144 to 148 atoms): 1,220 to 1,681 s each on 16 vCPUs (AMD EPYC).", "r²SCAN+rVV10 force constants by finite differences in our DFT code (4 atoms): 39 s on 8 vCPUs (AMD EPYC)."]}